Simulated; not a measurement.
{"formula": "La2Ir4Sn3Sb", "space_group": "P-4m2", "property": "orbital make-up of the electronic states", "method": {"name": "r²SCAN, with Löwdin's projections of the states", "program": "our DFT code", "known_error": "In our tests on 61 crystals, our DFT code and VASP agreed within 0.05 eV on a centre and 1 point on a share nine times in ten, but another choice of orbitals often changes a share by 10 to 60% of itself, and typically moves a centre by 0.1 eV, or by 0.3 for an early metal's d and 0.7 for a metal's p."}, "notes": ["Our DFT code projects the states on free atoms' orbitals, made orthogonal by Löwdin's method, and our own script averages over energy, so counts and shares are approximate.", "A shell's centre is the mean energy of the middle 80% of its filled states, over all its element's atoms, and its marks are the means around their 10% and 90% points. Its count includes its share of the bonds, so a formally empty shell has one too.", "Energies are from the Fermi level, and states are counted down to −12 eV, or −17 for La 5d, Sn 5s, Sn 5p, Sb 5s and Sb 5p. A shell may have gaps between its marks, so its centre is a mean and needn't be a level. Weight in a distant band can pull a mark far out, and the centre too.", "Densities of states are of both spins, and are converged to about 5%, except beside narrow peaks and in dips. Those at the Fermi level are averaged over about 0.1 eV, so beside a steep edge they take in its tail.", "The rest of the states lies in shells that aren't named, such as most elements' outer s, or in no orbital, as between the atoms. Most metals' empty p shells aren't projected on, so their neighbours' counts and shares take in part of that weight.", "The d shell of La is wide enough to take in part of the neighbours' states, so its weight in the filled states and at the Fermi level can be too high.", "The f shell of La is empty in the free atom, so its count is mixed in from other states, and its weight in the filled states and at the Fermi level depends much on the projection.", "These states are calculated without spin–orbit coupling, which would split Ir 5d, Sb 5p and Sn 5p."], "values": {"filled_shells": {"La 5d": {"electrons_per_atom": 2.1, "centre_eV": -2.6, "lower_mark_eV": -7.2, "upper_mark_eV": -0.4}, "La 4f": {"electrons_per_atom": 0.2, "centre_eV": -1.79, "lower_mark_eV": -4.7, "upper_mark_eV": -0.3}, "Ir 5d": {"electrons_per_atom": 8.2, "centre_eV": -2.72, "lower_mark_eV": -4.7, "upper_mark_eV": -1.3}, "Sn 5s": {"electrons_per_atom": 1.3, "centre_eV": -8.17, "lower_mark_eV": -9.6, "upper_mark_eV": -3.3}, "Sn 5p": {"electrons_per_atom": 2.6, "centre_eV": -3.56, "lower_mark_eV": -6.0, "upper_mark_eV": -0.8}, "Sb 5s": {"electrons_per_atom": 1.5, "centre_eV": -10.41, "lower_mark_eV": -11.7, "upper_mark_eV": -4.9}, "Sb 5p": {"electrons_per_atom": 3.2, "centre_eV": -4.23, "lower_mark_eV": -7.3, "upper_mark_eV": -0.8}}, "states_at_the_fermi_level_per_eV_per_atom": 0.38, "mean_states_per_eV_per_atom_in_ranges_from_the_fermi_level": {"−1.5 to 0 eV": 0.58, "−0.3 to 0 eV": 0.39, "0 to 0.3 eV": 0.41, "0 to 1.5 eV": 0.48}, "shares_at_the_fermi_level_percent": {"Ir 5d": 32, "La 5d": 28, "Sn 5p": 23, "Sb 5p": 4, "La 4f": 3, "Sn 5s": 2, "the rest": 7}, "states_at_the_fermi_level_per_eV_per_atom_of_its_element": {"La 5d": 0.54, "La 4f": 0.064, "Ir 5d": 0.3, "Sn 5s": 0.028, "Sn 5p": 0.29, "Sb 5s": 0.01, "Sb 5p": 0.15}}, "structure": {"cell": {"a": 4.523, "c": 10.721}, "sites": [["La", "2g", 0, 0.5, 0.25], ["Ir", "1a", 0, 0, 0], ["Ir", "1b", 0.5, 0.5, 0], ["Ir", "2g", 0, 0.5, 0.6268], ["Sn", "1c", 0.5, 0.5, 0.5], ["Sn", "2g", 0, 0.5, 0.8698], ["Sb", "1d", 0, 0, 0.5]], "relaxed_in": "r²SCAN", "starting_structure": "a calculated one from the Alexandria database"}, "ground_state": {"method": "r²SCAN", "program": "our DFT code", "energy_above_hull_meV_per_atom": 8, "magnetic_order": "none"}, "notes_on_the_results": {"notes": ["Within 1.5 eV of the Fermi level the density of states, per eV and atom and averaged over about 0.1 eV, is highest (0.79) at +0.50 eV. It stays above half of that from +0.08 to +1.08 eV. Within 1.5 eV of the Fermi level it is lowest (0.34) at +1.20 eV."]}, "run_times": {"this_property": ["Our DFT code, r²SCAN single point with density of states (10 atoms, 256 k-points, 1,350-point k-mesh for the density of states): 37 s on 16 vCPUs (AMD EPYC)."]}}